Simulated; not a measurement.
{"formula": "Nb5O12F", "space_group": "Pmma", "property": "lattice thermal conductivity", "of": {"temperature_K": 300}, "method": {"name": "harmonic phonons by finite displacements in r²SCAN", "program": "Our DFT code for the forces and phonopy 4.13 for the interpolation, with our own scripts for the force constants and sums", "known_error": "In our tests of r²SCAN, 11 of 136 crystals with a measured structure had an imaginary mode, and in 7 crystals whose lowest mode was at 20i to 73i cm⁻¹, VASP's lay within 9 cm⁻¹ of it."}, "notes": ["The remaining notes are on the crystal's structure and ground state.", "The gap in r²SCAN is typically 20 to 30% too narrow, by our tests."], "caution": "Some of these results are doubtful; see the notes after them.", "structure": {"cell": {"a": 17.784, "b": 3.804, "c": 6.438}, "sites": [["Nb", "2e", 0.25, 0, 0.242], ["Nb", "4i", 0.0642, 0, 0.3102], ["Nb", "4i", 0.1433, 0, 0.7847], ["O", "2e", 0.25, 0, 0.8111], ["O", "2f", 0.25, 0.5, 0.1934], ["O", "4i", 0.0483, 0, 0.6191], ["O", "4i", 0.1459, 0, 0.0933], ["O", "4i", 0.1714, 0, 0.4632], ["O", "4j", 0.0583, 0.5, 0.2809], ["O", "4j", 0.1293, 0.5, 0.8003], ["F", "2a", 0, 0, 0]], "relaxed_in": "r²SCAN", "starting_structure": "a calculated one from the Materials Project"}, "values": {"conductivity_W_per_m_K": null}, "ground_state": {"method": "r²SCAN", "program": "our DFT code", "energy_above_hull_meV_per_atom": 24, "magnetic_order": "none"}, "notes_on_the_results": {"notes": ["No conductivity was calculated, since the Boltzmann equation needs every phonon to be real.", "There are imaginary modes at 6 of the 8 wavevectors that were calculated. The lowest calculated mode is 166i cm⁻¹ at Γ. It has 68% of its kinetic energy on O and 30% on Nb, and moves the atoms mostly along b. O moves furthest. So the crystal would distort at 0 K, unless zero-point motion prevents it. Heat can make such a structure stable, which harmonic phonons can't show."]}, "run_times": {"this_property": ["Our DFT code, r²SCAN single point, 160 runs: from 16 s (36 atoms, 96 k-points) to 1.7 min (72 atoms, 48 k-points) on 16 vCPUs, summing to 2.6 h.", "Our DFT code, r²SCAN DFPT permittivity and Born charges with their ground state (36 atoms, 30 k-points, further k-points of its own for the field's response): 5 s on one H100 GPU.", "phonopy, phonon spectrum and thermal properties from given force constants (36 atoms): 7 s on 4 vCPUs (AMD EPYC).", "phonopy, phonon density of states from given force constants (36 atoms): 3 s on 4 vCPUs (AMD EPYC).", "Together these used 41 vCPU-hours and 5 s of an H100."]}}